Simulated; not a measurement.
{"formula": "CaBi2TiO6", "space_group": "R3", "property": "dielectric response", "method": {"name": "r²SCAN perturbation theory, at 0 K", "program": "dft", "known_error": "In our tests of r²SCAN on salts of Pb or Bi, without spin–orbit coupling, the static permittivity was typically 17% from the measured one and up to 68% (12 crystals), and no electronic permittivity under 10 was compared with a measurement."}, "notes": ["r²SCAN can greatly overstate the polar distortion of a salt of Pb or Bi, and the frequencies and the static permittivity may then be well off.", "The indices and the reflectance, at normal incidence, hold well below the gap and above the vibrations, and the polarisability is by Clausius and Mossotti's relation. A single permittivity is a mean over directions, and the single index and the reflectance follow from the mean electronic permittivity. The principal indices are listed lowest first, and the birefringence is their spread.", "Tensors have x along a and y in the plane of a and b, and a Born tensor is that of the atom at its site's listed position, with a row for each direction of the field. An element's sites are numbered in the structure's order.", "The listed frequencies are harmonic, at Γ and transverse, with each degenerate set given once. Stability away from Γ wasn't calculated.", "The static permittivity is for a cell that keeps its shape, so it leaves out any part from a piezoelectric strain.", "The remaining notes are on the crystal's structure and ground state.", "With spin–orbit coupling a gap in r²SCAN is usually too narrow, so it needn't be nearer the real one than the gap without."], "caution": "Some of these results are doubtful; see the notes after them.", "values": {"static_permittivity": 35.0, "electronic_permittivity": 5.59, "ionic_permittivity": 29.4, "refractive_index": 2.37, "principal_refractive_indices": [2.276, 2.409, 2.409], "birefringence": 0.132, "reflectance_below_the_gap": 0.165, "electronic_polarisability_Å3_per_formula_unit": 20.3, "static_permittivity_tensor": [[41.3, 0, 0], [0, 41.3, 0], [0, 0, 22.3]], "electronic_permittivity_tensor": [[5.8, 0, 0], [0, 5.8, 0], [0, 0, 5.18]], "born_charges_e": [{"site": "Ca", "mean": 2.71, "tensor": [[2.82, 0.14, 0], [-0.14, 2.82, 0], [0, 0, 2.48]]}, {"site": "Bi1", "mean": 4.72, "tensor": [[5.26, -0.43, 0], [0.43, 5.26, 0], [0, 0, 3.65]]}, {"site": "Bi2", "mean": 4.31, "tensor": [[4.07, 0.34, 0], [-0.34, 4.07, 0], [0, 0, 4.78]]}, {"site": "Ti", "mean": 4.83, "tensor": [[5.23, 0.42, 0], [-0.42, 5.23, 0], [0, 0, 4.03]]}, {"site": "O1", "mean": -2.67, "tensor": [[-2.0, 0.1, -0.25], [0.51, -3.38, -0.66], [-0.38, -0.57, -2.62]]}, {"site": "O2", "mean": -2.85, "tensor": [[-2.14, -0.24, -0.79], [-0.34, -4.06, -0.34], [-0.88, -0.34, -2.36]]}], "infrared_active_frequencies_cm-1": [80, 108, 138, 153, 219, 242, 257, 263, 272, 295, 343, 379, 401, 459, 466, 501, 551, 667], "permittivity_that_each_adds": [5.25, 0.05, 11.7, 2.8, 0.5, 1.27, 0.04, 0.37, 0.99, 2.21, 1.03, 1.1, 0.55, 0.21, 0.14, 1.1, 0.0, 0.02], "other_optical_frequencies_cm-1": [], "highest_polar_longitudinal_frequency_cm-1": 679}, "structure": {"cell": {"a": 5.793, "c": 14.543}, "sites": [["Ca", "3a", 0, 0, 0], ["Bi", "3a", 0, 0, 0.2214], ["Bi", "3a", 0, 0, 0.7144], ["Ti", "3a", 0, 0, 0.5031], ["O", "9b", 0.031, 0.7545, 0.6047], ["O", "9b", 0.0951, 0.3396, 0.1125]], "relaxed_in": "r²SCAN", "starting_structure": "a calculated one from the Alexandria database"}, "ground_state": {"method": "r²SCAN", "program": "dft", "energy_above_hull_meV_per_atom": 64, "magnetic_order": "none"}, "notes_on_the_results": {"notes": ["The k-mesh may be coarse for the vibrations. It wasn't refined further, since a small error in their forces would change the static permittivity by under 4%.", "Of the 29.4 that the ions add to the mean permittivity, 11.7 comes from the vibration at 138 cm⁻¹ (kinetic energy 48% O, 33% Bi and 14% Ti), 5.25 from that at 80 cm⁻¹ (88% Bi) and 2.80 from that at 153 cm⁻¹ (58% O, 19% Bi, 12% Ti and 11% Ca). The polar vibrations' mean frequency, weighted by what each adds and taken over inverse squares, is 133 cm⁻¹.", "The lowest optical vibration's kinetic energy is 88% Bi, and the highest one's 98% O.", "The remaining notes are on the crystal's structure and ground state.", "Without spin–orbit coupling, a wide gap in r²SCAN of an oxide of Bi is typically within about 10% of the measured edge of absorption."]}, "run_times": {"this_property": ["r²SCAN DFPT Γ-point phonons, permittivity and Born charges with their ground state (10 atoms, 4×4×4 k-mesh, further k-points of its own for the field's response): 33 s on 16 vCPUs (Intel Xeon)."]}}